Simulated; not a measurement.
{"formula": "RaMgGe", "space_group": "P4/nmm", "property": "relaxed structure and formation energy", "method": {"name": "r²SCAN", "program": "dft", "known_error": "On alloys and other crystals with few anions or none in our tests, it missed measured formation enthalpies by 0.05 eV per atom and volumes by 1.5% on average."}, "notes": ["A learned potential took the relaxation's first steps, and DFT finished it. No distortion of lower symmetry was looked for, except any that an order of spins or orbitals brings, so the crystal may be unstable against one.", "The values with spin–orbit coupling rest on a further run, with no atom moved. All the others leave it out.", "The hull is built from a list of measured and predicted phases of these elements, in the same method. Most of those were relaxed by a learned potential and then loosely by DFT, which in a few left the potential's cell as it was.", "The states at the Fermi level are averaged over about 0.1 eV.", "The formation energy is relative to bcc Ra, hcp Mg and diamond Ge.", "Nearly all the compounds of Ra from which the hull is built are copies of like elements' compounds, so a missing competing phase is likelier than usual.", "Radium has no stable isotope, so this crystal is radioactive."], "structure": {"origin_choice": 2, "cell": {"a": 4.734, "c": 8.166}, "sites": [["Ra", "2c", 0.25, 0.25, 0.3374], ["Mg", "2a", 0.75, 0.25, 0], ["Ge", "2c", 0.25, 0.25, 0.8036]], "relaxed_in": "r²SCAN", "before_relaxation": {"source": "a guess, made by putting other elements into another crystal's structure, with its cell estimated from like compounds, by learned potentials and a fit to DFT's volumes", "space_group": "P4/nmm", "origin_choice": 2, "cell": {"a": 4.763, "c": 8.155}, "sites": [["Ra", "2c", 0.25, 0.25, 0.3338], ["Mg", "2a", 0.75, 0.25, 0], ["Ge", "2c", 0.25, 0.25, 0.8054]]}}, "values": {"formation_energy_eV_per_atom": -0.535, "energy_above_hull_meV_per_atom": 0, "cohesive_energy_eV_per_atom": 2.89, "band_gap_eV": 0.0, "states_at_fermi_level_per_eV_per_atom": 0.08, "unenhanced_sommerfeld_coefficient_mJ_per_K2_per_mol_of_atoms": 0.19, "density_g_per_cm3": 5.86, "volume_Å3_per_atom": 30.5, "magnetic_order": "none", "formation_energy_with_spin_orbit_eV_per_atom": -0.54, "band_gap_with_spin_orbit_eV": 0.0, "states_at_fermi_level_with_spin_orbit_per_eV_per_atom": 0.07, "dimensions_of_bonding": 3, "is_polar": false, "nearest_neighbours_Å": {"Mg–Ge": 2.86, "Ra–Ge": 3.54}, "neighbours": {"Ra": "5 Ge (4 at 3.54 and 1 at 3.81 Å), 4 Mg at 3.63 Å and 4 Ra at 4.27 Å [1 more Ge at 4.36 Å]", "Mg": "4 Ge at 2.86 Å, 4 Mg at 3.35 Å and 4 Ra at 3.63 Å", "Ge": "4 Mg at 2.86 Å and 5 Ra (4 at 3.54 and 1 at 3.81 Å) [1 more Ra at 4.36 Å]"}, "lowest_mixture_of_other_formulas": [{"formula": "RaMg2Ge2", "space_group": "I4/mmm", "share_of_atoms": 0.37, "formation_energy_eV_per_atom": -0.479, "structure_is_by_analogy": true}, {"formula": "Ra2Ge", "space_group": "Pnma", "share_of_atoms": 0.333, "formation_energy_eV_per_atom": -0.475, "structure_is_by_analogy": true}, {"formula": "RaMg5Ge2", "space_group": "Immm", "share_of_atoms": 0.296, "formation_energy_eV_per_atom": -0.313, "structure_is_by_analogy": true}], "energy_above_that_mixture_meV_per_atom": -106}, "notes_on_the_results": {"notes": ["Another structure of this formula, one built by analogy with a form of SrMgGe, in space group Pnma, lies 49 meV per atom above the crystal.", "The relaxed crystal is itself among the listed phases, one built by analogy with a form of BaMgGe.", "No moments survive from a start with parallel spins.", "It has no gap, as the valence and conduction bands overlap, by at least 0.36 eV.", "With spin–orbit coupling it has no gap, as the valence and conduction bands overlap by at least 0.17 eV. Without it there is none, as they overlap by at least 0.36 eV. The two overlaps come from different k-points, so a change in them needn't all be the coupling's."]}, "run_times": {"relaxation_and_ground_state": ["The learned potential PET-MAD, first guess at the structure, which DFT may not use (6 atoms): 9 s on 4 vCPUs (AMD EPYC).", "r²SCAN single point, 4 runs (6 atoms): from 10 s (192 k-points, light settings) to 27 s (192 k-points, spin-polarised, light settings) on 4 vCPUs (Intel Xeon), summing to 81 s.", "r²SCAN relaxation (6 atoms, 192 k-points, 7 steps): 67 s on 4 vCPUs (Intel Xeon).", "r²SCAN single point with band energies, 3 runs (6 atoms, 294 k-points): from 14 s (bands at 7 k-points) to 44 s (bands at 126 k-points) on 4 vCPUs (Intel Xeon), summing to 75 s.", "r²SCAN single point with band energies (6 atoms, 294 k-points, bands at 379 k-points): 28 s on 16 vCPUs (Intel Xeon).", "r²SCAN single point with density of states (6 atoms, 108 k-points, 864-point k-mesh for the density of states): 20 s on 4 vCPUs (Intel Xeon).", "r²SCAN+SOC single point with density of states (6 atoms, 108 k-points, 864-point k-mesh for the density of states): 23 s on 16 vCPUs (AMD EPYC).", "r²SCAN+SOC single point with band energies (6 atoms, 108 k-points, bands at 11 k-points): 85 s on 4 vCPUs (Intel Xeon).", "Together these used 36 vCPU-minutes."]}}